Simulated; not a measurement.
{"formula": "Pd2Pt6Ga", "space_group": "P4_2/mnm", "property": "optical response and colour of a metal", "method": {"name": "r²SCAN", "program": "dft", "known_error": "In our tests on 21 metals, its reflectance near 633 nm missed the measured one by 4 percentage points in the median, but by 19 to 28 in copper, TiN and AuAl₂, and in an earlier test by 38 in VN."}, "notes": ["The spectrum is that of independent particles, without local fields or spin–orbit coupling. The free electrons' damping isn't calculated, but taken as 0.1 eV. The transitions between bands are smeared by 0.1 eV, and their lifetimes, which would smooth peaks and dips, are left out.", "A reflectance is a flat surface's at normal incidence, and the colour is that of its mirror reflection in daylight. They and ε are means over polarisations. The film is free-standing and has that mean ε, and the sunlight is AM1.5G. The sphere is far smaller than the wavelength, and a value for a range is a mean over photon energy.", "The lowest plasmon is taken as the first energy at which ε₁ rises through zero with an ε₂ under 2, or under 5 if that zero is sharp."], "values": {"unscreened_plasma_energy_of_free_electrons_eV": 4.73, "least_unscreened_plasma_energy_over_polarisations_eV": 4.6, "polarisation_of_plasmon_and_onset": "none, as they are those of the mean ε", "lowest_plasmon_eV": null, "interband_onset_eV": null, "reflectance_percent": {"450 nm": 64, "550 nm": 69, "633 nm": 72, "650 nm": 73}, "permittivity_at_633_nm": {"ε1": -16, "ε2": 20}, "interband_ε2": {"0.5 eV": 158, "0.75 eV": 76, "1 eV": 48, "1.25 eV": 36, "1.5 eV": 29, "2 eV": 20, "3 eV": 11, "5 eV": 5.4}, "plasmonic_quality_−ε1/ε2_at_633_nm": 0.81, "colour_CIELAB": {"L*": 86, "a*": 1, "b*": 4, "C*": 4}, "sunlight_absorbed_by_an_opaque_piece_percent": 25, "daylight_through_a_10_nm_film_percent": 21, "width_of_hyperbolic_range_eV": 0.0, "absorption_of_a_small_sphere_in_water_um2_per_um3": {"400 to 700 nm": 15, "700 to 1350 nm": 2.7}, "mean_interband_ε2_from_800_to_2500_nm": 59}, "structure": {"cell": {"a": 8.317, "c": 3.902}, "sites": [["Pd", "4f", 0.339, 0.339, 0], ["Pt", "4g", 0.334, 0.666, 0], ["Pt", "8i", 0.0034, 0.3305, 0], ["Ga", "2a", 0, 0, 0]], "relaxed_in": "r²SCAN", "starting_structure": "a guess, made by putting other elements into another crystal's structure, and relaxing or resizing it with learned potentials"}, "ground_state": {"method": "r²SCAN", "program": "dft", "energy_above_hull_meV_per_atom": 1, "magnetic_order": "none"}, "notes_on_the_results": {"notes": ["The free electrons' plasma energy is 4.73 eV (4.8 across c and 4.6 along c). The mean ε₁ first rises through zero at 5.90 eV, but with an ε₂ of 4.5 that is too damped to count as a plasmon. With such a loss a zero counts only if its width is under a fifth of its energy, and this one's width is 5.12 eV. The mean ε has no plasmon up to 24 eV.", "The mean ε₂ of the transitions between bands is already over 1 at 0.3 eV, the lowest energy that is looked at, so no onset is given.", "At 633 nm, depending on the polarisation, it reflects 70% across c and 76% along c, a contrast of 6 points.", "The absorption of a small sphere of it in water has no strong, clear peak between 0.5 and 5 eV, but rises to 91 μm² per μm³ by 5 eV. The sphere's plasmon needs ε₁ near −3.5 and a small ε₂.", "From 5.84 eV to 5.93 eV, ε₁ is negative for one polarisation and positive for another. But to count as hyperbolic it has to be larger in size than ε₂ in both, and no such range is 0.05 eV wide. Within that stretch it comes nearest at 5.88 eV, where ε is −0.10 + 4.5i across c and 0.09 + 4.5i along c."]}, "run_times": {"this_property": ["r²SCAN single point with independent-particle optics (18 atoms, 216 k-points, 322 bands, k·p interpolation between the k-points): 8.7 min on 4 vCPUs (Intel Xeon)."]}}